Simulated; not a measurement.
{"formula": "Zn2Sn2As3N", "space_group": "C2", "property": "optical response and colour of a metal", "method": {"name": "r²SCAN", "program": "dft", "known_error": "In our tests on 21 metals, its reflectance near 633 nm missed the measured one by 4 percentage points in the median, but by 19 to 28 in copper, TiN and AuAl₂, and in an earlier test by 38 in VN."}, "notes": ["The spectrum is that of independent particles, without local fields or spin–orbit coupling. The free electrons' damping isn't calculated, but taken as 0.1 eV. The transitions between bands are smeared by 0.1 eV, and their lifetimes, which would smooth peaks and dips, are left out.", "A reflectance is a flat surface's at normal incidence, and the colour is that of its mirror reflection in daylight. They and ε are means over polarisations. The film is free-standing and has that mean ε, and the sunlight is AM1.5G. The sphere is far smaller than the wavelength, and a value for a range is a mean over photon energy. The dip is the lowest clear local minimum from 390 to 750 nm, and its place is only rough."], "caution": "Some of these results are doubtful; see the notes after them.", "structure": {"cell": {"a": 12.356, "b": 5.621, "c": 5.576, "beta": 116.45}, "sites": [["Zn", "4c", 0.1066, 0, 0.8103], ["Sn", "4c", 0.1169, 0.4271, 0.3949], ["As", "2a", 0, 0.7284, 0], ["As", "4c", 0.2488, 0.7098, 0.7829], ["N", "2b", 0, 0.2142, 0.5]], "relaxed_in": "r²SCAN", "starting_structure": "a calculated one from the Open Quantum Materials Database"}, "values": {"unscreened_plasma_energy_of_free_electrons_eV": null, "polarisation_of_plasmon_and_onset": "none, as they are those of the mean ε", "lowest_plasmon_eV": null, "interband_onset_eV": null, "reflectance_percent": {"450 nm": 34, "550 nm": 37, "633 nm": 38, "650 nm": 39}, "permittivity_at_633_nm": {"ε1": 12, "ε2": 9.1}, "dip_in_reflectance": {"wavelength_nm": 440, "reflectance_percent": 34}, "interband_ε2": {"0.5 eV": 3.0, "0.75 eV": 2.9, "1 eV": 3.1, "1.25 eV": 3.4, "1.5 eV": 5.0, "2 eV": 9.0, "3 eV": 8.4, "5 eV": 13}, "colour_CIELAB": {"L*": 67, "a*": 0, "b*": 3, "C*": 3}, "sunlight_absorbed_by_an_opaque_piece_percent": 63, "daylight_through_a_10_nm_film_percent": 39, "width_of_hyperbolic_range_eV": 0.0, "absorption_of_a_small_sphere_in_water_um2_per_um3": {"400 to 700 nm": 8.3, "700 to 1350 nm": 1.7}, "mean_interband_ε2_from_800_to_2500_nm": 3.4}, "ground_state": {"method": "r²SCAN", "program": "dft", "energy_above_hull_meV_per_atom": 92, "magnetic_order": "none"}, "notes_on_the_results": {"notes": ["In this method it is a semimetal, whose few free carriers depend on how the Fermi level is smeared. Their plasma energy comes out about 0.2 eV (0.2 at 12° from a, 0.1 along b and 0.1 at 38° from c), which is too rough to count as a value, and the plasmon gets none either.", "Up to 8 eV, the mean ε₂ of the transitions between bands has local peaks of 9.8 at 2.5 eV and 15 at 4.7 eV. It is already over 1 at 0.3 eV, the lowest energy that is looked at, so no onset is given.", "The absorption of a small sphere of it in water has no strong, clear peak between 0.5 and 5 eV, but rises to 39 μm² per μm³ by 5 eV. The sphere's plasmon needs ε₁ near −3.5 and a small ε₂.", "From 4.71 eV to 5.41 eV, ε₁ is negative for one polarisation and positive for another. But to count as hyperbolic it has to be larger in size than ε₂ in both, and no such range is 0.05 eV wide. Within that stretch it comes nearest at 4.86 eV, where ε is −2.7 + 16i nearly perpendicular to the ab plane and 2.1 + 12i at 7° from a.", "The remaining notes are on the crystal's structure and ground state.", "The ground state's bands, in r²SCAN, touch or overlap only slightly, and that functional can close a real gap."]}, "run_times": {"this_property": ["r²SCAN single point with independent-particle optics (8 atoms, 320 k-points, 50 empty bands): 48 min on 4 vCPUs (AMD EPYC)."]}}